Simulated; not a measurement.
{"formula": "Ca2CeVO6", "space_group": "P2_1/c", "property": "magnetic ground state among collinear orders", "method": {"name": "r²SCAN+U (U = 1 eV on Ce and 1 eV on V)", "program": "dft", "known_error": "On oxides and halides with a U in our tests, it told rightly whether a magnet has a net moment or is an antiferromagnet in 158 of 184, missed measured ordered moments by 0.3 μB on average, and gave an order to 10 of 11 that really have none."}, "notes": ["The moments are spins alone, and a site's is that within a sphere whose radius is about 0.4 of its atom's shortest bond.", "A label such as O1 counts that element's sites, in the structure's order.", "A U can give moments to a compound with one d electron that really has none, as it does the metal SrVO₃, and VO₂, whose ions really pair."], "caution": "Some of these results are doubtful; see the notes after them.", "structure": {"cell": {"a": 5.551, "b": 5.791, "c": 9.683, "beta": 124.97}, "sites": [["Ca", "4e", 0.2652, 0.0546, 0.746], ["Ce", "2a", 0, 0, 0], ["V", "2d", 0.5, 0, 0.5], ["O", "4e", 0.1683, 0.0444, 0.2777], ["O", "4e", 0.2667, 0.6896, 0.0525], ["O", "4e", 0.3809, 0.2165, 0.0661]], "relaxed_in": "r²SCAN+U (U = 1 eV on Ce and 1 eV on V)", "starting_structure": "a calculated one from the Alexandria database"}, "values": {"magnetic_order": "antiferromagnetic", "kind_of_order_is_decided_in_this_method": true, "net_moment_μB_per_formula_unit": 0.0, "site_moments_μB": {"V": [0.78, -0.78], "O1": [0.03, -0.03]}, "list_of_orders": [{"order": "the ground state's order (spins opposed in all of the V–V pairs at 5.55 Å, half at 5.64 Å and all at 5.79 Å)", "energy_meV_per_magnetic_atom": -0.6}, {"order": "parallel spins", "energy_meV_per_magnetic_atom": 0}, {"order": "spins opposed in all of the V–V pairs at 5.55 Å, half at 5.64 Å and none at 5.79 Å", "energy_meV_per_magnetic_atom": 0.5}, {"order": "spins opposed in none of the V–V pairs at 5.55 Å, half at 5.64 Å and none at 5.79 Å", "energy_meV_per_magnetic_atom": 0.5}]}, "ground_state": {"method": "r²SCAN+U", "program": "dft", "energy_above_hull_meV_per_atom": 99}, "notes_on_the_results": {"notes": ["By their coarse meshes of k-points, the list's energies can be several meV off.", "Spins are opposed in all of the V–V pairs at 5.55 Å and in half at 5.64 Å. The spins form alternating (1 1 −1) layers, 4.0 Å apart.", "This is the lowest state found from nine collinear starts. The list's distances and energies, per V, are from rougher runs with fewer k-points, on the structure relaxed from parallel spins. With the full k-points, and relaxed only where that promised a gain, this state lies 0.7 meV per V below parallel spins. Relaxing this order promised next to no gain, so its structure is the one to which the parallel start relaxed. The list leaves out further states, from +1.1 up.", "The electrons with a U may settle in several states, and this is the lowest that a search found in this cell."]}}